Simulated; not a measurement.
{"formula": "TlBiCdTe3", "space_group": "P2_1/m", "property": "orbital make-up of the electronic states", "method": {"name": "r²SCAN+rVV10, with Löwdin's projections of the states", "program": "our DFT code", "known_error": "In our tests on 61 crystals, our DFT code and VASP agreed within 0.05 eV on a centre and 1 point on a share nine times in ten, but another choice of orbitals often changes a share by 10 to 60% of itself, and typically moves a centre by 0.1 eV, or by 0.3 for an early metal's d and 0.7 for a metal's p."}, "notes": ["Our DFT code projects the states on free atoms' orbitals, made orthogonal by Löwdin's method, and our own script averages over energy, so counts and shares are approximate.", "A shell's centre is the mean energy of the middle 80% of its filled states, over all its element's atoms, and its marks are the means around their 10% and 90% points. Its count includes its share of the bonds, so a formally empty shell has one too.", "In our tests against measurement (in arXiv:1505.05245 and arXiv:2007.11150), r²SCAN put the d states of Zn and Cd 1.6 to 3.2 eV too high.", "Energies are from the valence-band top, and states are counted down to −17 eV. A shell may have gaps between its marks, so its centre is a mean and needn't be a level. Weight in a distant band can pull a mark far out, and the centre too.", "The shares of the highest filled and the lowest empty state are means over any states that are degenerate with them. Those within 0.3 eV can differ, since a flatter band nearby can outweigh that state.", "The rest of the states lies in shells that aren't named, such as most elements' outer s, or in no orbital, as between the atoms. Most metals' empty p shells aren't projected on, so their neighbours' counts and shares take in part of that weight.", "These states are calculated without spin–orbit coupling, which would split Bi 6p, Te 5p and Tl 6p, and could mix or swap the make-up of the band edges.", "The remaining notes are on the crystal's structure and ground state.", "The ground state's two gaps alone don't show whether spin–orbit coupling has inverted the bands.", "Without spin–orbit coupling, the gap in r²SCAN+rVV10 of a compound of Pb, Bi or Po can be far wider than the real one, as it is in PbTe and Bi₂Te₃.", "With spin–orbit coupling a gap in r²SCAN+rVV10 is usually too narrow, unless the bands are inverted, so it needn't be nearer the real one than the gap without."], "values": {"filled_shells": {"Tl 6s": {"electrons_per_atom": 1.9, "centre_eV": -4.65, "lower_mark_eV": -5.8, "upper_mark_eV": -1.0}, "Tl 6p": {"electrons_per_atom": 1.1, "centre_eV": null, "lower_mark_eV": null, "upper_mark_eV": -0.7}, "Bi 6s": {"electrons_per_atom": 2.0, "centre_eV": -10.39, "lower_mark_eV": -12.4, "upper_mark_eV": -4.2}, "Bi 6p": {"electrons_per_atom": 2.6, "centre_eV": null, "lower_mark_eV": null, "upper_mark_eV": -1.4}, "Cd 4d": {"electrons_per_atom": 10.0, "centre_eV": -8.37, "lower_mark_eV": -8.8, "upper_mark_eV": -8.1}, "Te 5s": {"electrons_per_atom": 1.8, "centre_eV": -10.33, "lower_mark_eV": -11.6, "upper_mark_eV": -6.9}, "Te 5p": {"electrons_per_atom": 4.5, "centre_eV": -1.73, "lower_mark_eV": -4.4, "upper_mark_eV": -0.4}}, "shares_within_0.3_eV_of_the_valence_band_top_percent": {"Te 5p": 81, "Tl 6s": 7, "Bi 6s": 5, "Tl 6p": 2, "Bi 6p": 2, "the rest": 2}, "shares_within_0.3_eV_of_the_conduction_band_bottom_percent": {"Bi 6p": 44, "Tl 6p": 21, "Te 5p": 17, "Te 5s": 10, "Tl 6s": 1, "the rest": 6}, "shares_of_the_highest_filled_state_percent": {"Te 5p": 74, "Tl 6s": 14, "Bi 6s": 6, "the rest": 4}, "shares_of_the_lowest_empty_state_percent": {"Bi 6p": 45, "Tl 6p": 21, "Te 5s": 13, "Te 5p": 12, "the rest": 7}}, "structure": {"cell": {"a": 9.148, "b": 4.541, "c": 10.222, "beta": 103.21}, "sites": [["Tl", "2e", 0.1963, 0.25, 0.239], ["Bi", "2e", 0.6711, 0.25, 0.1289], ["Cd", "2e", 0.0853, 0.25, 0.6051], ["Te", "2e", 0.0976, 0.25, 0.8835], ["Te", "2e", 0.5586, 0.25, 0.8312], ["Te", "2e", 0.7632, 0.25, 0.4727]], "relaxed_in": "r²SCAN+rVV10", "starting_structure": "a calculated one from the Alexandria database"}, "ground_state": {"method": "r²SCAN+rVV10", "program": "our DFT code", "energy_above_hull_meV_per_atom": 34, "magnetic_order": "none"}, "notes_on_the_results": {"notes": ["Part of Tl 6p lies far down, among the s bands, which pull its lower mark down to −10.9 eV, and can pull its centre too, which comes out at −3.55 eV, so neither is given as a value.", "Part of Bi 6p lies far down, among the s bands, which pull its lower mark down to −8.6 eV, and can pull its centre too, which comes out at −3.18 eV, so neither is given as a value."]}, "run_times": {"this_property": ["Our DFT code, r²SCAN+rVV10 single point with density of states (12 atoms, 54 k-points, 504-point k-mesh for the density of states): 59 s on 16 vCPUs (Intel Xeon)."]}}